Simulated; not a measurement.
{"material": "amorphous Ga₀.₈Ta₀.₂O₁.₇ on monolayer WS₂", "family": "amorphous insulators on monolayer channels", "design": {"channel": "WS2", "host": "Ga", "guest": "Ta", "share": 0.2, "nitrogen": 0}, "what": "one periodic stack of amorphous Ga₀.₈Ta₀.₂O₁.₇ and monolayer WS₂, with two interfaces", "formula": "Ga37Ta9W12H8O82S24", "method": "A stack is periodic, with one perfect trigonal prismatic sheet of 12 formula units between the two faces of a film of the insulator. The film was melted and quenched alone by the learned potential PET-MAD, with every mass set to 25 u, and four hydrogens on each face, which extra anions balance (two H₂O in an oxide). Restraints kept it within 21 Å, the anions apart, and each hydrogen on an anion near its face. That potential, with D3's dispersion, laid the sheet on the film and set the stack's height. Then r²SCAN+rVV10 relaxed its atoms for up to about eight steps at Γ, and r²SCAN at one other k-point lined up the sheet and the film's middle by the potentials at their atoms. The insulator's edges are medians over 6 cells of the glass alone, which PET-MAD quenched and r²SCAN relaxed. They are from PBE0 with 1/ε∞ of exact exchange, in one snapshot of PET-MAD's zero-point and 300 K vibrations. The sheet is cut from the 2H crystal, as r²SCAN+rVV10 relaxes that. Its edges are the free sheet's in HSE06, each moved as spin–orbit coupling moves r²SCAN's. The code is our DFT code, but for the crystal, the spin–orbit shifts and the glass's ε∞, which are VASP's.", "check_against_measurements": {"summary": "This method failed its check, against 20 barriers for holes by photoemission on MoS₂ and WS₂ of one or more layers. A change of insulator was 1.31 eV off (root mean square), where 0.5 was allowed and predicting no change gives 1.28. The values were 1.0 eV off, and the worst, one each of TiO₂ and ZnO, 2.5 eV. Three changes of channel on silica were 0.95 eV off, against 0.57. Six conduction edges by internal photoemission were from 0.4 eV too low to 1.4 eV too high. These figures are from before hydrogen was tethered to the anions in the melt. The channel's gap, which the barrier for electrons subtracts, is unchecked, as are the density, the permittivity and the bonds.", "properties": {}}, "caveats": ["The barriers rest on the dipoles of the film's faces, which the potential and the assumed amount of hydrogen set, and the standard errors leave that out. The potential feels no long-range field, and nothing keeps a film unpolarised. So a stack's barriers are for the film's middle, between faces whose own can differ by 2 eV. An insulator that is grown on a sheet may meet it quite differently, and its screening of the sheet's gap isn't included.", "A stack has a gap if r²SCAN gives it over 0.3 eV at its one k-point. The others are averaged in, and the mean is unsound if they are the majority.", "By our own rule, a cell is partly crystallised if its cations' strongest Bragg peak is over half a perfect crystal's. Glassy ones have 0.15 to 0.4 of it, and some lie between.", "The hybrid's gaps of these glasses can miss those of real films by about 2 eV either way. Silica's is 9.9 eV against a measured 8.9 (Afanas'ev and Stesmans, 2000).", "The quick quench leaves defects in some films, such as molecules of water, or silicon with under four anions."], "this_stack": {"electron_barrier_ev": 0.212, "hole_barrier_ev": 3.177, "r2scan_gap_at_one_k_point_ev": 2.181}, "mean_of_all_stacks": {"electron_barrier_ev": 0.358, "hole_barrier_ev": 3.028, "percent_with_a_gap": 100.0}, "partly_crystallised": false, "strongest_bragg_peak_of_the_cations": 0.209, "closest_pair_across_without_hydrogen": {"atoms": "S–O", "angstrom": 2.89}, "hydrogens_on_no_anion": 0, "oxygens_with_two_or_more_hydrogens": 0, "quench_ps": 15.0, "structure_from_learned_potential": {"lattice_angstrom": [[10.97, 0.0, 0.0], [-5.485, 9.5, 0.0], [0.0, 0.0, 25.875]], "sites_fractional": [["W", 0.1618, 0.6529, 0.0562], ["S", 0.8291, 0.3198, 0.9969], ["S", 0.8292, 0.3197, 0.1176], ["W", 0.329, 0.9863, 0.056], ["S", 0.9949, 0.6535, 0.9964], ["S", 0.997, 0.6536, 0.1172], ["W", 0.1618, 0.1525, 0.0569], ["S", 0.8284, 0.8202, 0.9984], ["S", 0.8293, 0.8199, 0.1179], ["W", 0.3297, 0.4859, 0.0568], ["S", 0.9947, 0.1523, 0.997], ["S", 0.9963, 0.1539, 0.1178], ["W", 0.4958, 0.8192, 0.0561], ["S", 0.1623, 0.4859, 0.997], ["S", 0.1625, 0.487, 0.1169], ["W", 0.4958, 0.3196, 0.0568], ["S", 0.161, 0.9859, 0.9961], ["S", 0.1638, 0.9866, 0.1168], ["W", 0.6618, 0.6521, 0.0575], ["S", 0.3284, 0.3187, 0.9965], ["S", 0.3286, 0.319, 0.1172], ["W", 0.8292, 0.9871, 0.0579], ["S", 0.4966, 0.6526, 0.9964], ["S", 0.4951, 0.6538, 0.1172], ["W", 0.662, 0.1535, 0.057], ["S", 0.3288, 0.8194, 0.9955], ["S", 0.3287, 0.8184, 0.1153], ["W", 0.8291, 0.4862, 0.0571], ["S", 0.4959, 0.1533, 0.996], ["S", 0.4942, 0.152, 0.1168], ["W", 0.9959, 0.8197, 0.0574], ["S", 0.663, 0.487, 0.9967], ["S", 0.6623, 0.4857, 0.1177], ["W", 0.995, 0.3191, 0.0572], ["S", 0.6639, 0.9871, 0.9968], ["S", 0.6606, 0.986, 0.1173], ["Ga", 0.8467, 0.9813, 0.7721], ["O", 0.9958, 0.5248, 0.4278], ["Ga", 0.0838, 0.997, 0.7223], ["O", 0.1616, 0.2347, 0.5874], ["Ga", 0.3203, 0.9657, 0.8065], ["O", 0.5036, 0.1507, 0.3439], ["Ga", 0.8867, 0.0066, 0.6515], ["Ga", 0.4719, 0.8232, 0.5462], ["O", 0.2644, 0.2147, 0.3813], ["O", 0.79, 0.2764, 0.3878], ["O", 0.4584, 0.6268, 0.7087], ["O", 0.5845, 0.4954, 0.5076], ["Ga", 0.1607, 0.8113, 0.5469], ["O", 0.5362, 0.412, 0.3256], ["O", 0.375, 0.2312, 0.4766], ["O", 0.8085, 0.4472, 0.5174], ["O", 0.5718, 0.2828, 0.7031], ["O", 0.2605, 0.3618, 0.6948], ["O", 0.1139, 0.9769, 0.4245], ["Ga", 0.99, 0.6106, 0.3177], ["O", 0.7961, 0.5873, 0.6099], ["O", 0.3674, 0.837, 0.3075], ["O", 0.2136, 0.6419, 0.6795], ["O", 0.9135, 0.2984, 0.5797], ["O", 0.3389, 0.9493, 0.2079], ["O", 0.4918, 0.1609, 0.8044], ["O", 0.006, 0.3566, 0.8923], ["O", 0.3578, 0.8993, 0.5488], ["O", 0.9303, 0.9161, 0.3368], ["Ga", 0.3848, 0.6136, 0.4473], ["O", 0.5759, 0.0798, 0.6108], ["O", 0.8547, 0.1791, 0.4754], ["O", 0.4823, 0.9264, 0.8274], ["O", 0.4938, 0.7884, 0.6151], ["O", 0.9678, 0.0806, 0.7172], ["O", 0.3478, 0.1865, 0.6393], ["O", 0.0526, 0.7483, 0.2654], ["Ta", 0.5597, 0.302, 0.4919], ["Ga", 0.6897, 0.5839, 0.3127], ["Ta", 0.4591, 0.7971, 0.779], ["O", 0.9984, 0.9945, 0.2229], ["Ta", 0.0268, 0.2457, 0.8414], ["Ta", 0.9517, 0.3369, 0.4279], ["O", 0.9034, 0.0377, 0.5792], ["O", 0.6631, 0.8341, 0.7625], ["O", 0.6306, 0.939, 0.5096], ["O", 0.7244, 0.6824, 0.3742], ["Ta", 0.5684, 0.3481, 0.7686], ["O", 0.835, 0.6959, 0.4587], ["O", 0.7542, 0.0635, 0.667], ["Ga", 0.9295, 0.7727, 0.6358], ["Ga", 0.982, 0.2084, 0.5353], ["O", 0.5246, 0.4695, 0.6222], ["Ta", 0.9374, 0.8452, 0.4011], ["Ga", 0.3326, 0.6534, 0.3298], ["O", 0.7983, 0.4904, 0.32], ["O", 0.2132, 0.9482, 0.8599], ["Ga", 0.6518, 0.6945, 0.7143], ["O", 0.0628, 0.1133, 0.4998], ["O", 0.5371, 0.255, 0.5635], ["Ga", 0.0959, 0.372, 0.3128], ["Ga", 0.2496, 0.8773, 0.2676], ["O", 0.6195, 0.9668, 0.3925], ["Ga", 0.3194, 0.4599, 0.7599], ["O", 0.9752, 0.918, 0.7837], ["Ga", 0.0736, 0.0304, 0.568], ["Ga", 0.7346, 0.8472, 0.4963], ["O", 0.0652, 0.3128, 0.3819], ["O", 0.4267, 0.3834, 0.7823], ["Ta", 0.3946, 0.0787, 0.5948], ["Ga", 0.6707, 0.0639, 0.4557], ["O", 0.0269, 0.7454, 0.6901], ["O", 0.6447, 0.4097, 0.424], ["Ga", 0.4774, 0.9724, 0.358], ["O", 0.0312, 0.7362, 0.3743], ["O", 0.2615, 0.7803, 0.7739], ["O", 0.3811, 0.6163, 0.8042], ["O", 0.2918, 0.4637, 0.3146], ["Ga", 0.9215, 0.5958, 0.4759], ["O", 0.7845, 0.805, 0.6659], ["Ga", 0.2992, 0.0758, 0.3603], ["Ga", 0.379, 0.397, 0.357], ["O", 0.7297, 0.4306, 0.8115], ["Ga", 0.6698, 0.4438, 0.6607], ["Ga", 0.6294, 0.5704, 0.4381], ["O", 0.8514, 0.1158, 0.8148], ["O", 0.8245, 0.9213, 0.4326], ["O", 0.5228, 0.713, 0.3326], ["O", 0.1099, 0.7466, 0.4804], ["O", 0.3486, 0.6541, 0.512], ["O", 0.7966, 0.3806, 0.6428], ["O", 0.8843, 0.8197, 0.8796], ["O", 0.5837, 0.7221, 0.4494], ["Ga", 0.6479, 0.8113, 0.3827], ["O", 0.1432, 0.3551, 0.7899], ["Ga", 0.9986, 0.8889, 0.276], ["O", 0.6956, 0.7618, 0.557], ["Ga", 0.6599, 0.3308, 0.3613], ["O", 0.0513, 0.9778, 0.6484], ["O", 0.1215, 0.5556, 0.3136], ["Ta", 0.3138, 0.3392, 0.6306], ["Ga", 0.6491, 0.5848, 0.5693], ["Ga", 0.3598, 0.6343, 0.6522], ["O", 0.4572, 0.8891, 0.7132], ["O", 0.2065, 0.002, 0.2998], ["O", 0.7837, 0.7173, 0.2624], ["O", 0.093, 0.1347, 0.8666], ["Ga", 0.1856, 0.7583, 0.416], ["O", 0.093, 0.3882, 0.4971], ["O", 0.6752, 0.5414, 0.7233], ["Ga", 0.0503, 0.9454, 0.8519], ["O", 0.9917, 0.2643, 0.2615], ["O", 0.0866, 0.6089, 0.5711], ["O", 0.2417, 0.9899, 0.741], ["O", 0.3233, 0.9411, 0.3985], ["O", 0.2407, 0.0333, 0.5504], ["Ga", 0.5637, 0.9456, 0.6566], ["Ta", 0.217, 0.806, 0.7021], ["O", 0.3014, 0.9225, 0.6437], ["O", 0.5757, 0.1532, 0.4657], ["O", 0.4196, 0.48, 0.4211], ["Ga", 0.8942, 0.4717, 0.5818], ["Ga", 0.1854, 0.5218, 0.5469], ["O", 0.295, 0.6727, 0.4021], ["Ga", 0.7671, 0.2066, 0.6251], ["Ga", 0.1984, 0.1576, 0.4518], ["O", 0.0036, 0.8219, 0.5681], ["O", 0.2923, 0.5021, 0.6], ["H", 0.0933, 0.0541, 0.2108], ["H", 0.9886, 0.1749, 0.2582], ["H", 0.7801, 0.6785, 0.2286], ["H", 0.4282, 0.9528, 0.2077], ["H", 0.8789, 0.8278, 0.9164], ["H", 0.8067, 0.5261, 0.812], ["H", 0.0641, 0.4208, 0.9191], ["H", 0.5576, 0.1359, 0.8194]]}, "structure_after_r2scan": {"lattice_angstrom": [[10.97, 0.0, 0.0], [-5.485, 9.5, 0.0], [0.0, 0.0, 25.875]], "sites_fractional": [["W", 0.102, 0.6317, 0.0518], ["S", 0.769, 0.2983, 0.9915], ["S", 0.7681, 0.2977, 0.113], ["W", 0.2694, 0.9649, 0.0515], ["S", 0.9349, 0.6314, 0.9914], ["S", 0.9357, 0.6314, 0.1129], ["W", 0.1018, 0.1314, 0.0522], ["S", 0.7687, 0.7987, 0.9922], ["S", 0.7692, 0.7979, 0.1132], ["W", 0.2696, 0.4647, 0.0523], ["S", 0.9348, 0.1312, 0.9919], ["S", 0.9358, 0.1316, 0.1134], ["W", 0.4352, 0.7976, 0.0517], ["S", 0.1024, 0.4646, 0.9924], ["S", 0.1024, 0.4652, 0.1128], ["W", 0.4354, 0.2979, 0.0517], ["S", 0.1017, 0.965, 0.9913], ["S", 0.1037, 0.9648, 0.1125], ["W", 0.602, 0.6312, 0.0523], ["S", 0.2681, 0.2977, 0.9913], ["S", 0.2692, 0.2978, 0.1128], ["W", 0.769, 0.9654, 0.0527], ["S", 0.4358, 0.631, 0.9914], ["S", 0.4355, 0.6318, 0.1129], ["W", 0.6018, 0.1317, 0.0519], ["S", 0.2689, 0.7978, 0.9907], ["S", 0.268, 0.7971, 0.1117], ["W", 0.7688, 0.4647, 0.0522], ["S", 0.4358, 0.1317, 0.9908], ["S", 0.435, 0.1318, 0.1122], ["W", 0.9359, 0.7982, 0.0523], ["S", 0.6026, 0.4652, 0.9914], ["S", 0.6017, 0.4642, 0.1128], ["W", 0.9348, 0.2974, 0.0526], ["S", 0.6028, 0.965, 0.9915], ["S", 0.601, 0.9648, 0.1128], ["Ga", 0.8492, 0.9975, 0.7626], ["O", 0.013, 0.5271, 0.4249], ["Ga", 0.0928, 0.018, 0.719], ["O", 0.1566, 0.2234, 0.5936], ["Ga", 0.3109, 0.9978, 0.8035], ["O", 0.5323, 0.1639, 0.3444], ["Ga", 0.8899, 0.9937, 0.6447], ["Ga", 0.4984, 0.8166, 0.5507], ["O", 0.2923, 0.2254, 0.3825], ["O", 0.8097, 0.2819, 0.3869], ["O", 0.4668, 0.6073, 0.7079], ["O", 0.6126, 0.5045, 0.5102], ["Ga", 0.1821, 0.8121, 0.5484], ["O", 0.5624, 0.4271, 0.3285], ["O", 0.4047, 0.2449, 0.478], ["O", 0.8315, 0.4448, 0.516], ["O", 0.5887, 0.2825, 0.7042], ["O", 0.2698, 0.3413, 0.6998], ["O", 0.1444, 0.9838, 0.4319], ["Ga", 0.0158, 0.6262, 0.3225], ["O", 0.8047, 0.5881, 0.6092], ["O", 0.3905, 0.8464, 0.3096], ["O", 0.2348, 0.652, 0.6924], ["O", 0.9257, 0.2915, 0.5796], ["O", 0.3591, 0.949, 0.2083], ["O", 0.5004, 0.1547, 0.8028], ["O", 0.9819, 0.3691, 0.8806], ["O", 0.3795, 0.8962, 0.5521], ["O", 0.9626, 0.9367, 0.3447], ["Ga", 0.4115, 0.627, 0.4495], ["O", 0.5874, 0.0833, 0.6149], ["O", 0.8751, 0.1824, 0.4748], ["O", 0.5372, 0.9213, 0.8375], ["O", 0.495, 0.7863, 0.6219], ["O", 0.9745, 0.0908, 0.708], ["O", 0.3569, 0.1824, 0.6371], ["O", 0.0751, 0.7631, 0.2703], ["Ta", 0.5892, 0.3131, 0.4925], ["Ga", 0.7153, 0.6003, 0.3167], ["Ta", 0.4746, 0.8092, 0.7841], ["O", 0.0184, 0.0164, 0.232], ["Ta", 0.0131, 0.2484, 0.838], ["Ta", 0.9702, 0.341, 0.4272], ["O", 0.9052, 0.0138, 0.5673], ["O", 0.6709, 0.8391, 0.7559], ["O", 0.6487, 0.9541, 0.5142], ["O", 0.7511, 0.7011, 0.3783], ["Ta", 0.5927, 0.3555, 0.7692], ["O", 0.8614, 0.6992, 0.4614], ["O", 0.7635, 0.0535, 0.6616], ["Ga", 0.9466, 0.7689, 0.6358], ["Ga", 0.0036, 0.2161, 0.5332], ["O", 0.5307, 0.4617, 0.6232], ["Ta", 0.9638, 0.8612, 0.4088], ["Ga", 0.3515, 0.6617, 0.3319], ["O", 0.8244, 0.5082, 0.3238], ["O", 0.2145, 0.9936, 0.8579], ["Ga", 0.6614, 0.6928, 0.7131], ["O", 0.1022, 0.1375, 0.5018], ["O", 0.5571, 0.2561, 0.5638], ["Ga", 0.1172, 0.382, 0.3136], ["Ga", 0.2729, 0.8862, 0.2687], ["O", 0.6466, 0.9755, 0.3932], ["Ga", 0.3364, 0.4595, 0.7631], ["O", 0.9813, 0.9426, 0.7809], ["Ga", 0.0957, 0.0325, 0.5665], ["Ga", 0.7767, 0.8858, 0.512], ["O", 0.0857, 0.3178, 0.3823], ["O", 0.4537, 0.3924, 0.7854], ["Ta", 0.4125, 0.0797, 0.5933], ["Ga", 0.6895, 0.0673, 0.4572], ["O", 0.0458, 0.7499, 0.6904], ["O", 0.6705, 0.4241, 0.4255], ["Ga", 0.5063, 0.985, 0.3578], ["O", 0.0596, 0.7521, 0.3785], ["O", 0.2898, 0.8225, 0.7818], ["O", 0.39, 0.6211, 0.8029], ["O", 0.3121, 0.4714, 0.3167], ["Ga", 0.9453, 0.597, 0.475], ["O", 0.794, 0.798, 0.663], ["Ga", 0.3325, 0.0913, 0.3604], ["Ga", 0.404, 0.4106, 0.3593], ["O", 0.7543, 0.4273, 0.8104], ["Ga", 0.6807, 0.4406, 0.6601], ["Ga", 0.6568, 0.588, 0.4429], ["O", 0.8516, 0.1402, 0.7991], ["O", 0.8623, 0.9327, 0.4469], ["O", 0.54, 0.7153, 0.335], ["O", 0.136, 0.7418, 0.4826], ["O", 0.3684, 0.6534, 0.5155], ["O", 0.8112, 0.3812, 0.6418], ["O", 0.8931, 0.788, 0.8762], ["O", 0.6085, 0.7385, 0.4524], ["Ga", 0.6626, 0.8139, 0.3852], ["O", 0.1645, 0.3434, 0.7954], ["Ga", 0.0264, 0.9079, 0.2826], ["O", 0.6612, 0.7517, 0.558], ["Ga", 0.6854, 0.3454, 0.3625], ["O", 0.0573, 0.9753, 0.6448], ["O", 0.1441, 0.5667, 0.3163], ["Ta", 0.3188, 0.3334, 0.6337], ["Ga", 0.6537, 0.5889, 0.5731], ["Ga", 0.3638, 0.6303, 0.6573], ["O", 0.4729, 0.9081, 0.7185], ["O", 0.2362, 0.016, 0.301], ["O", 0.81, 0.7412, 0.2696], ["O", 0.0356, 0.1162, 0.873], ["Ga", 0.2161, 0.7777, 0.4182], ["O", 0.109, 0.3968, 0.4982], ["O", 0.6903, 0.542, 0.7226], ["Ga", 0.0344, 0.9512, 0.8517], ["O", 0.0065, 0.2751, 0.2636], ["O", 0.1024, 0.6088, 0.5747], ["O", 0.2476, 0.0087, 0.7369], ["O", 0.3553, 0.9574, 0.4], ["O", 0.2584, 0.0303, 0.5477], ["Ga", 0.5695, 0.9469, 0.6604], ["Ta", 0.2366, 0.8213, 0.7056], ["O", 0.3139, 0.9239, 0.6448], ["O", 0.6009, 0.1637, 0.4644], ["O", 0.4444, 0.4914, 0.4238], ["Ga", 0.9104, 0.4692, 0.5812], ["Ga", 0.2031, 0.5263, 0.5486], ["O", 0.3201, 0.6859, 0.4047], ["Ga", 0.7798, 0.2059, 0.6253], ["Ga", 0.2297, 0.1696, 0.4522], ["O", 0.0211, 0.8202, 0.5676], ["O", 0.2929, 0.4959, 0.6057], ["H", 0.1048, 0.0635, 0.2127], ["H", 0.004, 0.186, 0.2584], ["H", 0.7956, 0.7163, 0.2334], ["H", 0.4305, 0.9239, 0.2024], ["H", 0.8556, 0.7987, 0.9084], ["H", 0.8089, 0.5024, 0.8343], ["H", 0.0304, 0.4259, 0.9107], ["H", 0.5613, 0.1225, 0.8178]]}, "definitions": "The barrier for holes is the channel's valence edge less the insulator's, and that for electrons is the insulator's conduction edge less the channel's. By our own rule, the glass's valence edge passes over one filled level for every 20 anions, which in oxides usually puts it 0.2 to 0.7 eV under the highest, and with nitrogen can put it further. Its conduction edge passes over up to as many empty levels that are spread over fewer than ten atoms.", "run_times": ["r²SCAN and HSE06 on the channel in our DFT code, 2 runs (3 to 12 atoms): 22 to 28 s each on 16 vCPUs (AMD EPYC, Intel Xeon).", "melt, quench and vibrations of the glass with PET-MAD, 6 runs (119 atoms): 1,304 to 4,100 s each on 4 vCPUs (AMD EPYC, Intel Xeon).", "r²SCAN relaxation of the glass in our DFT code, 6 runs (119 atoms): 457 to 924 s each on 16 vCPUs (AMD EPYC, Intel Xeon).", "levels of the glass in our DFT code, once with HSE06 and twice with dielectric-dependent PBE0, 6 runs (119 atoms): 410 to 1,255 s each on 16 vCPUs (AMD EPYC, Intel Xeon).", "melt and quench of the film with PET-MAD, 16 runs (136 atoms): 1,053 to 2,653 s each on 4 vCPUs (AMD EPYC, Intel Xeon).", "relaxation of the sheet on the film with PET-MAD and D3, 16 runs (172 atoms): 337 to 1,108 s each on 4 vCPUs (AMD EPYC, Intel Xeon).", "r²SCAN+rVV10 relaxation of the stack in our DFT code, 16 runs (172 atoms): 67 to 192 s each on 16 vCPUs (AMD EPYC, Intel Xeon)."]}